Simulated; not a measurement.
{"defect": "a dangling bond on N, backed by two Ga and one Al", "passivant": "H", "place": "1.1 Å into the Al₀.₂₅Ga₀.₇₅N from interface 2, the N face, (000-1), of Al₀.₂₅Ga₀.₇₅N under Si₃N₄", "stack": "Si₃N₄ on the polar faces of Al₀.₂₅Ga₀.₇₅N", "series": ["one dangling bond's passivants (at H164, a dangling bond on N, backed by two Ga and one Al) in a stack of Si₃N₄ on the polar faces of Al₀.₂₅Ga₀.₇₅N, by the passivant", "H on the dangling bonds in a stack of Si₃N₄ on the polar faces of Al₀.₂₅Ga₀.₇₅N", "H, at the dangling bond that H164 leaves in a stack of Si₃N₄ on the polar faces of Al₀.₂₅Ga₀.₇₅N, and in stacks of the same bonding, by the channel's share of Al"], "model": "The clean cell has 292 atoms and is 11.5 × 11.5 Å in the plane. It repeats 12 Å of Al₀.₂₅Ga₀.₇₅N and 11 Å of amorphous Si₃N₄, with no vacuum. In the plane the Al₀.₂₅Ga₀.₇₅N has r²SCAN's lattice constant of GaN (a = 3.184 Å). About a quarter of each plane's cations are Al, at random, but its band edges are an ordered alloy's. The film is one small network of about 3.0 g/cm³, which stands in for the glass. 10% of its atoms are H, which its band edges and permittivity leave out. Interface 1 has ten Ga–N and three Al–N bonds to the film. Interface 2 has seven N–Si bonds to the film, with three threefold N atoms left unbonded to it. Both faces' bonding was chosen by counting electrons, to fill every bond and to offset the crystal's polarisation. In r²SCAN the highest filled level, which lies mostly on N in the film, is 0.5 eV over the channel's valence edge. The cell has one twofold N atom, five fourfold N atoms and one fivefold Si atom. The cell has the bonds of a model of Si₃N₄ on the polar faces of GaN. That is one of 48 networks that were annealed by switching bonds under a model of springs, with 21 H atoms on chosen sorts of site. The learned potential PET-MAD relaxed the lowest, and r²SCAN chose among eight for a low energy, a clean gap, a small field in the channel and a usual density. The cell was aged until 47 anneals and pushes with PET-MAD proposed nothing that r²SCAN put 0.01 eV lower. r²SCAN then relaxed its atoms and its period. A real interface has many local structures, and this is only one.", "method": "Plane-wave PAW DFT in our DFT code, with waves that fade out about a cutoff of 510 eV and end at 561, the one k-point (¼, ¼, ¼) and 0.01 eV of Gaussian smearing. The meta-GGA r²SCAN and the screened hybrid HSE06 each relaxed all the atoms, at a fixed lattice. The learned potential PET-MAD, which knows no charge, relaxed 12 starts of the bare defect and 13 with the passivant, and proposed their forms. Rough neutral single points, and then the relaxed states' orbitals, suggested which charges could be stable with the Fermi level between about 0.0 and 4.9 eV on HSE06's scale below. No charge past ±4 was tried, nor past ±2 in a cell that differs from the clean one only by an O atom or an added H. r²SCAN relaxed the likeliest forms, and any that were built by rule, with the charge +3, +2, +1, 0 or −1 when bare and 0 with the passivant. In each charge that the passivated one held, it also relaxed any new form among the lowest two that another learned potential found from those forms and 32 or more distortions. HSE06 relaxed the lowest of them, and further starts. Each charge's lowest state was then solved again with a free spin and a search for lower electronic states. A charge counts only if it stays at the defect, and its periodic images are removed by this study's own solution of Komsa and Pasquarello's model for layered dielectrics. The single points are only of the charges that HSE06 holds. So small a cell can't show a shallow level. A layer's band edges are calculated apart, in the same functional on a k-mesh, and lined up by the potential at its inner atoms. They are the bulk material's, and lack a thin layer's confinement, though a monolayer's are those of the lone sheet. A crystal's have r²SCAN's shift from spin–orbit coupling, which nothing else has, and a glass's lie in the tails of its bands. No energy has vibrations or temperature.", "known_errors": "Against 10 measured activation energies of H₂'s reaction with dangling bonds and of the H's loss, with zero-point terms, HSE06 was 0.35 eV off on average (16% of their size). That missed our marks, but beat predicting no change between like cases. The others' mean misses were: HISS 0.36 eV (17%), r²SCAN 0.39 eV (18%). At the Si and Ge of a channel, its barriers counted from H₂ in the gas were on average 0.33 eV too low (21%), and its energies to free an H atom 0.48 eV too high (18%). Some of the measured barriers count from H₂ dissolved in the oxide, which could move that first error by 0.1 eV (6%) either way. Those are all in Si, SiGe, SiC or SiO₂, and no other material's, passivant's or step's energy was checked. r²SCAN's anharmonic X–H stretches were on average 2.6% from 12 measured ones, some of them on free surfaces. That failed our check, as it did no better between like cases than predicting no change. Against 10 measured levels of dangling bonds at Si and SiC under SiO₂, HSE06 was 0.58 eV off on average (28% of the gap). That failed our check, as it did no better between like cases than predicting no change. On Si its +1/0 levels were on average 0.31 eV too low (28%), and its 0/−1 levels 0.13 eV too high (12%). On SiC those of a C adatom over a second-layer C, which may not be the measured centre, were 2.01 eV too high (62%). On the hollow site, which was tried afterwards, its +1/0 level was 0.43 eV too low (13%), and its 0/−1 level 0.92 eV too high (28%). Against 46 measured levels of main-group defects in bulk crystals, placed in the middle of such stacks' channels, HSE06 gave a value for 43, and was 0.13 eV off on average (7% of the gap). That missed our marks, but beat predicting no change between like cases. Against 24 measured levels of transition metals placed likewise, HSE06 was 0.18 eV off on average (13% of the gap). That passed our check. Against 9 measured levels in insulators, which are less surely assigned, HSE06 gave a value for 7, and was 0.54 eV off on average (8% of the insulator's calculated gap), mostly too low. That missed our marks, but beat predicting no change between like cases. Against 36 measured valence offsets at insulators, HSE06 was 0.73 eV off on average (36% of their size), mostly too low. That missed our marks, but beat predicting no change between like cases. HSE06's isotropic hyperfine couplings were a median of 22% from 9 measured ones. That missed our marks, but beat predicting no change between like cases. This stack's HSE06 barrier for holes from Al₀.₂₅Ga₀.₇₅N into amorphous Si₃N₄, at its (0001) face, is 0.83 eV (19% of the latter layer's calculated gap) under one laboratory's measurement. This stack's HSE06 barrier for electrons from Al₀.₂₅Ga₀.₇₅N into amorphous Si₃N₄, at its (0001) face, is 0.70 eV (94%) over one laboratory's measurement. At the nitride's K centre (a dangling bond on Si with three N behind it), HSE06 had the neutral's spin on that Si, as measured, at 6 of 6 sites, and the measured negative U at 2 of 6 sites (with no value at 1). The mean of its two levels was 1.22 eV too low (27% of the gap). This is no independent check. A 4×4 k-mesh moved r²SCAN's formation energies of seven defects by up to 0.03 eV (about 1%) in a stack on Si that is 12 Å wide, and a Si vacancy's by 0.18 eV (about 5%) in one of 11 Å. The search for forms had one round unless the method says two, and it can miss a lower one, above all in a glass. After one round, a harder search put some charge over 0.1 eV lower in r²SCAN in 18 of 70 random defects, by 0.55 eV on average (19% of those formation energies) and up to 1.3. After two, a third round did so in 8 of 50 others, by 0.47 eV on average (23% of those formation energies) and up to 1.0. A state with fewer than two unpaired electrons had our DFT code's light search for lower electronic states, and its standard one lowered none of 180 such states. In 139 defects, VASP's r²SCAN levels on the same structures differed by 0.02 eV on average (0.8% of the first layer's HSE06 gap). In 73 cases drawn at random, a wider search from another seed found a passivated form over 0.1 eV lower in r²SCAN for 21, by up to 3.44 eV (74% of its binding energy). In 69 cases, VASP's r²SCAN binding energy on the same structures differed by 0.03 eV on average (0.5%).", "notes": ["The passivated site is the clean stack's own, which was built round this H.", "In each charge the search preferred forms in which the passivant stays as a cap on that atom. One with other bonds can be lower.", "The lone interstitial: In HSE06's charge +1 it brings the new bonds N5–Al50 and N65–H293. In HSE06's charge −1 it brings the new bonds Al50–H293, Al51–H293 and Al56–H293.", "In HSE06 the valence band of amorphous Si₃N₄ reaches into the gap of Al₀.₂₅Ga₀.₇₅N, to 0.48 eV, so a level or a Fermi level under that lies in that band.", "With the passivant: No other charge was run, as no form had an orbital at the defect that could take one in that range. This cell can't show a shallow level."], "conventions": "Edges, levels and orbitals count from each functional's own valence edge of Al₀.₂₅Ga₀.₇₅N, where that layer comes nearest to the bare defect, though a lone interstitial inside that layer counts from the edge at its own place. A built-in field makes that edge vary with depth, which moves any energy that changes the charge. A binding energy is what it takes to remove the passivant, and a reaction energy is negative where passivation gives energy off. An energy at an edge or at mid-gap has the Fermi level there in Al₀.₂₅Ga₀.₇₅N, and each defect in its lowest held charge. Atoms keep their numbers in the clean stack, added ones follow those, and z runs across the layers. Each near atom is at its periodic image nearest the defect, so a bond may cross the cell's edge. An IAO charge is an atom's charge in our DFT code's intrinsic atomic orbitals.", "band_edges_eV": {"HSE06": {"Al₀.₂₅Ga₀.₇₅N": {"valence": 0.0, "conduction": 3.72}, "amorphous Si₃N₄": {"valence": 0.48, "conduction": 4.92}}, "HISS": {"Al₀.₂₅Ga₀.₇₅N": {"valence": 0.0, "conduction": 4.6}, "amorphous Si₃N₄": {"valence": 0.43, "conduction": 5.71}}, "TASK": {"Al₀.₂₅Ga₀.₇₅N": {"valence": 0.0, "conduction": 3.68}, "amorphous Si₃N₄": {"valence": 0.56, "conduction": 5.07}}, "r²SCAN": {"Al₀.₂₅Ga₀.₇₅N": {"valence": 0.0, "conduction": 2.9}, "amorphous Si₃N₄": {"valence": 0.56, "conduction": 4.12}}, "G₀W₀ from HSE06, in the bulk crystal, on HSE06's scale, with no like correction to the defect's levels": {"known_error": "G₀W₀'s edges aren't shown to be better than the hybrids'. It has no vertex terms or vibrations, its gap of Si is 1.41 eV, or 26% over the 1.12 measured at room temperature, and a start from r²SCAN made seven crystals' gaps 6 to 15% narrower.", "Al₀.₂₅Ga₀.₇₅N": {"valence": -0.83, "conduction": 3.66}}}, "binding_energy_eV": {"against a free H atom": {"with both in charge 0": {"HSE06": 4.87, "HISS": 4.89, "r²SCAN": 4.81}, "at the valence edge": {"HSE06": 4.87, "HISS": 4.89, "r²SCAN": 4.81}, "at mid-gap": {"HSE06": 4.6, "HISS": 4.64, "r²SCAN": 4.44}, "at the conduction edge": {"HSE06": 2.74, "HISS": 2.34, "r²SCAN": 2.99}}, "against interstitial H, as found at one place 5.8 Å into the Al₀.₂₅Ga₀.₇₅N": {"at the valence edge, where HSE06 gives that the charge +1": {"HSE06": 0.85, "r²SCAN": 1.37}, "at mid-gap, where HSE06 gives that the charge +1": {"HSE06": 2.43, "r²SCAN": 2.45}, "at the conduction edge, where HSE06 gives that the charge −1": {"HSE06": 1.5, "r²SCAN": 1.94}}}, "reaction_energy_at_mid-gap_eV": {"exchanging atoms with H₂ molecules": {"HSE06": -2.33, "HISS": -2.38, "r²SCAN": -2.11}}, "effect on the gap of Al₀.₂₅Ga₀.₇₅N": {"bare, it has a deep level in the gap; with the passivant, it is neutral across the gap": ["HSE06", "HISS", "r²SCAN"]}, "lowest_held_charges_as_the_Fermi_level_rises_through_that_gap": {"bare": {"HSE06": ["0", "−1"], "HISS": ["0", "−1"], "TASK": ["0", "−1"], "r²SCAN": ["0", "−1"]}, "passivated": {"HSE06": ["0"], "HISS": ["0"], "r²SCAN": ["0"]}}, "charge_transition_levels_eV": {"bare": {"0/−1": {"HSE06": 1.59, "HISS": 2.05, "TASK": 1.05, "r²SCAN": 1.08}}, "passivated": "No deep level was found."}, "agreement_of_the_functionals": {"spread_of_the_binding_energy_at_mid-gap": "0.20 eV, or 4% of HSE06's binding energy", "all_give_the_reaction_with_the_elements_one_sign": true, "all_give_one_effect_on_the_gap": true}, "bare_at_mid-gap_in_HSE06": [{"charge": "−1", "net_spin_moment_mu_B": 0, "atoms": [{"atom": "N6", "bonds_angstrom": {"Al22": 1.811, "Ga24": 1.846, "Ga21": 1.853}, "bond_angles_degrees": [107.1, 114.0, 119.8], "iao_charge": -1.0, "iao_charge_in_the_clean_stack": -0.89}], "largest_move_of_a_host_atom_angstrom": {"within 5 Å": 0.09, "beyond": 0.03}, "localised_orbitals": [{"eV": 1.16, "spin": "both", "filling": 1.0, "share_on_the_near_atoms": 0.88, "largest_shares": {"N6": 0.56}}], "included_correction_for_periodic_images_eV": 0.11}], "passivated_in_HSE06": [{"charge": "0", "net_spin_moment_mu_B": 0, "atoms": [{"atom": "N6", "bonds_angstrom": {"H164": 1.022, "Al22": 1.91, "Ga24": 1.94, "Ga21": 1.952}, "bond_angles_degrees": [105.7, 106.0, 106.0, 110.8, 111.4, 116.2], "iao_charge": -0.89, "iao_charge_in_the_clean_stack": -0.89}, {"atom": "H164", "bonds_angstrom": {"N6": 1.022}, "iao_charge": 0.31, "iao_charge_in_the_clean_stack": 0.31}], "distances_across_the_defect_angstrom": {"N6–H164": 1.02}, "largest_move_of_a_host_atom_angstrom": {"within 5 Å": 0.0, "beyond": 0.0}, "included_correction_for_periodic_images_eV": 0.0, "near_atoms_angstrom": {"H164": [0.03, -0.01, -0.51], "N6": [-0.03, 0.01, 0.51], "Ga24": [1.74, 0.43, 1.16], "Al22": [-1.32, 1.3, 1.09], "Ga21": [-0.37, -1.84, 1.04], "N12": [2.15, 2.18, 0.43], "N3": [-2.12, -2.26, 0.2], "N256": [1.28, 1.2, -2.6], "N1": [-0.96, 2.99, 0.62], "N15": [-3.07, 0.79, 0.49], "N175": [-1.16, -1.32, -2.72], "H163": [3.12, -0.8, -0.44], "N11": [3.09, -0.85, 0.58], "H176": [-1.71, -0.46, -2.77], "Si196": [2.19, 2.14, -1.32], "N37": [-1.3, 1.18, 2.99], "N36": [-0.42, -1.78, 3.04], "N39": [1.74, 0.43, 3.08], "Al51": [-0.02, -0.04, 3.66]}}], "hydrogen's_vibrations_in_r²SCAN": {"charge": "0", "stretches_with_only_that_bond's_atoms_moving_per_cm": [{"bond": "N6–H164", "length_angstrom": 1.025, "with_H": {"harmonic": 3379, "anharmonic_fundamental": 3222}, "with_D": {"harmonic": 2469, "anharmonic_fundamental": 2385}}], "harmonic_modes_of_its_H_with_all_other_atoms_held_per_cm": [930, 960, 3272], "their_zero_point_energy_eV": {"H": 0.32, "D": 0.226}}, "higher_forms_with_the_passivant": {"charge 0": {"r²SCAN": [{"eV_higher": 0.31, "net_spin_moment_mu_B": 0}]}}, "run_times": ["r²SCAN relaxation in our DFT code, 37 runs (291 to 293 atoms): 58 to 673 s each on 16 vCPUs (AMD EPYC, AMD EPYC 9755, Intel Xeon, Intel Xeon 6975P-C).", "search of the defect's forms with the learned potential PET-MAD, 4 runs (291 to 293 atoms): 255 to 453 s each on 16 vCPUs (AMD EPYC, Intel Xeon).", "r²SCAN single point with a search for lower states in our DFT code, 7 runs (291 to 293 atoms): 124 to 545 s each on 16 vCPUs (AMD EPYC, Intel Xeon).", "r²SCAN rough single points on the proposed forms in our DFT code, 10 runs (291 to 293 atoms): 68 to 198 s each on 16 vCPUs (AMD EPYC, Intel Xeon).", "HSE06 relaxation in our DFT code, 4 runs (291 to 292 atoms): 342 to 1,614 s each on 16 vCPUs (AMD EPYC, Intel Xeon).", "HSE06 single point with a search for lower states in our DFT code, 4 runs (292 to 293 atoms): 33 to 58 s each on one H200.", "HSE06 relaxation in our DFT code (291 atoms): 452 s on 32 vCPUs (AMD EPYC).", "HSE06 single point with a search for lower states in our DFT code, 3 runs (291 to 292 atoms): 1,023 to 2,090 s each on 32 vCPUs (AMD EPYC, Intel Xeon).", "HISS single point with a search for lower states in our DFT code, 3 runs (291 to 292 atoms): 780 to 1,892 s each on 32 vCPUs (AMD EPYC, Intel Xeon).", "HISS single point with a search for lower states in our DFT code (292 atoms): 59 s on one H200.", "TASK single point with a search for lower states in our DFT code, 3 runs (291 to 292 atoms): 134 to 226 s each on 16 vCPUs (AMD EPYC).", "relaxations with a learned potential, and not DFT, 7 runs (292 to 293 atoms): 6 to 16 s each on one shared H100.", "r²SCAN displacements of hydrogen in our DFT code (292 atoms): 464 s on 16 vCPUs (AMD EPYC).", "HSE06 relaxation in our DFT code, 5 runs (293 atoms): 14 to 27 s each on one H200."]}